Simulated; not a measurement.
{"formula": "Pd6PtBi2", "space_group": "C2/m", "property": "optical response and colour of a metal", "method": {"name": "r²SCAN", "program": "dft", "known_error": "In our tests on 21 metals, its reflectance near 633 nm missed the measured one by 4 percentage points in the median, but by 19 to 28 in copper, TiN and AuAl₂, and in an earlier test by 38 in VN."}, "notes": ["The spectrum is that of independent particles, without local fields or spin–orbit coupling. The free electrons' damping isn't calculated, but taken as 0.1 eV. The transitions between bands are smeared by 0.1 eV, and their lifetimes, which would smooth peaks and dips, are left out.", "A reflectance is a flat surface's at normal incidence, and the colour is that of its mirror reflection in daylight. They and ε are means over polarisations. The film is free-standing and has that mean ε, and the sunlight is AM1.5G. The sphere is far smaller than the wavelength, and a value for a range is a mean over photon energy.", "The lowest plasmon is taken as the first energy at which ε₁ rises through zero with an ε₂ under 2, or under 5 if that zero is sharp."], "values": {"unscreened_plasma_energy_of_free_electrons_eV": 3.92, "least_unscreened_plasma_energy_over_polarisations_eV": 3.46, "polarisation_of_plasmon_and_onset": "in the direction in which the crystal conducts best", "lowest_plasmon_eV": null, "interband_onset_eV": null, "reflectance_percent": {"450 nm": 55, "550 nm": 59, "633 nm": 61, "650 nm": 62}, "permittivity_at_633_nm": {"ε1": -6.5, "ε2": 22}, "interband_ε2": {"0.5 eV": 100, "0.75 eV": 55, "1 eV": 43, "1.25 eV": 35, "1.5 eV": 30, "2 eV": 21, "3 eV": 13, "5 eV": 7.1}, "plasmonic_quality_−ε1/ε2_at_633_nm": 0.3, "colour_CIELAB": {"L*": 81, "a*": 1, "b*": 3, "C*": 4}, "sunlight_absorbed_by_an_opaque_piece_percent": 36, "daylight_through_a_10_nm_film_percent": 23, "width_of_hyperbolic_range_eV": 0.0, "absorption_of_a_small_sphere_in_water_um2_per_um3": {"400 to 700 nm": 16, "700 to 1350 nm": 4.4}, "mean_interband_ε2_from_800_to_2500_nm": 47}, "structure": {"cell": {"a": 8.866, "b": 4.196, "c": 8.581, "beta": 105.67}, "sites": [["Pd", "4i", -0.0001, 0, 0.3358], ["Pd", "4i", 0.3329, 0, 0.1083], ["Pd", "4i", 0.3395, 0, 0.4486], ["Pt", "2a", 0, 0, 0], ["Bi", "4i", 0.3297, 0, 0.7699]], "relaxed_in": "r²SCAN", "starting_structure": "a calculated one from the Alexandria database"}, "ground_state": {"method": "r²SCAN", "program": "dft", "energy_above_hull_meV_per_atom": 32, "magnetic_order": "none"}, "notes_on_the_results": {"notes": ["The free electrons' plasma energy is 3.92 eV (4.3 along a, 4.0 along b and 3.5 perpendicular to the ab plane). The plasmon is given for light polarised in the direction in which the crystal conducts best. That polarisation's ε₁ first rises through zero at 8.42 eV, but with an ε₂ of 3.2 that is too damped to count as a plasmon. With such a loss a zero counts only if its width is under a fifth of its energy, and this one's width is more than that energy. That polarisation has no plasmon up to 24 eV.", "For light polarised in the direction in which the crystal conducts best, the ε₂ of the transitions between bands is already over 1 at 0.3 eV, the lowest energy that is looked at, so no onset is given.", "At 633 nm, depending on the polarisation, the reflectance runs from 59 to 63%, a contrast of 5 points by the unrounded values.", "The absorption of a small sphere of it in water has no strong, clear peak between 0.5 and 5 eV, but rises to 70 μm² per μm³ by 5 eV. The sphere's plasmon needs ε₁ near −3.5 and a small ε₂."]}, "run_times": {"this_property": ["r²SCAN single point with independent-particle optics (9 atoms, 384 k-points, 192-point k-mesh for the optics, 161 bands, k·p interpolation between the k-points): 3.1 min on 4 vCPUs (AMD EPYC)."]}}